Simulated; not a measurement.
{"step": "Rh(EtCp)(chd)* + H* → Rh(chd)* + EtCpH*", "covered_by": "H*, 20 in the cell, or 11.2 a nm²", "abbreviations": {"EtCpH": "1-ethylcyclopentadiene, C7H10", "EtCp": "ethylcyclopentadienyl, C7H9", "chd": "1,3-cyclohexadiene, C6H8"}, "face": "Rh(211)", "about": "Part of a network of reactions for the thermal atomic layer deposition of Rh on itself. The slab was cut from the crystal at rev-vdW-DF2's lattice (a = 3.811 Å), and is 8.4 Å thick, with its lowest 50% of atoms held. It has (111) terraces three atoms wide, between (100) steps. In rev-vdW-DF2's tests of this slab with Cl, CO and an adatom, a finer k-mesh than the energies' moved an energy of adsorption by up to 0.02 eV (1.3%), a wider cell (where the site was the same) by 0.006 eV (0.4%), and more held layers by 0.03 eV (1.7%), where the percentages are of those energies' mean size. The clean slab has no moment in rev-vdW-DF2, but r²SCAN+rVV10 has a magnetic state that is 2 meV an atom lower, which isn't used.", "method": "Plane-wave PAW DFT in our DFT code. rev-vdW-DF2 made the structures and vibrations, from starts that learned potentials proposed, and r²SCAN+rVV10, optB88-vdW and RPBE are single points on those structures. optB88-vdW is close kin to rev-vdW-DF2, so their agreement shows little. RPBE has no dispersion, so it binds large fragments too weakly, to the slab and to each other. A star marks what is adsorbed. Energies are electronic, with no zero-point energy unless they say so. PET-MAD ran with D3 dispersion. The slab is Rh120, with its lowest 60 atoms held, in a cell of 1.78 nm² by 25 Å, with a dipole correction. Its k-mesh is 2×2 shifted for structures and 2×2 shifted for energies, which are extrapolated from a Gaussian smearing of 0.2 eV. Each energy had a search for lower electronic states. rev-vdW-DF2's also tested for a magnet, and the other methods have spin only where it found one. In a bond or a structure the slab's atoms are marked (s) and the layer's (l), and z is from the slab's highest atom under the layer alone. Atoms count as bonded within 1.22 times the sum of their covalent radii plus 0.1 Å, and hollows of different stacking aren't told apart. Wavenumbers are with the slab held still, so by the reduced mass the stretch of a bond to one of its atoms is too low, by up to about half where that atom is much the lighter. The layer is held still too, so the stretch of a heavy atom's bond to one of its light atoms can be several times too low. The layer's copies are spectators, and whatever the equation names is added to them. Every structure has that same count, which stay whole on the slab but are arranged anew, and its energy is taken against the layer alone, as its own search arranged it, which needn't be the lowest way. What is added can squeeze the spectators into the rest of a small cell, which can cost more than on a wide face at this coverage. Only a metal atom that is added, bare or in a complex, may bond to spectators, and not if one of its ligands is their like. Any other bond to one counts as another species, and so as another step. Whether such a layer would form, or last at a process's temperature, isn't tested here. Each reactant and product is at its lowest found, in a cell of its own with the whole layer. But Rh(EtCp)(chd)* was sought by landing the free molecule, so a lower form may lie behind a barrier. A path may pass through such a form, and the values still count from the given one.", "the_layer_alone_in_rev-vdW-DF2": {"copies_by_their_bonds": {"H to 2 Rh": 10, "H to 3 Rh": 10}}, "search": "The learned potential PET-MAD began 32 scans, tried tops in 32 further arrangements of the spectators, and refined the lowest. Another search began from a low pose of Rh(EtCp)(chd)* that DFT had relaxed. DFT tried only the lowest few paths, and a lower one may exist. Moves between sites, of the spectators too, are taken to be faster than the step.", "known_errors": ["Against 15 barriers of small molecules on Ru, Rh, Ir and NiAl, derived from measurements (three are those of functionals that match molecular beams, one of them RPBE), the mean absolute error was 0.41 eV (46% of the mean size) in rev-vdW-DF2, 0.50 (55%) in r²SCAN+rVV10, 0.35 (39%) in optB88-vdW and 0.16 (18%) in RPBE. On average rev-vdW-DF2 put the 7 from the gas 0.56 eV (77%) too low, the 5 splittings on the surface 0.29 eV (31%) too low and the 3 recombinations 0.28 eV (22%) too high. In rev-vdW-DF2, 29 differences between them of over 0.2 eV (0.87 on average) were 58% off, and 86% had the right sign. So rev-vdW-DF2 missed our pass mark (0.2 eV and 25%, with differences under 50% off and 85% right in sign). RPBE met it. Trends between faces are barely tested. No measured case had a halogen, a precursor or a large ligand, or was on Mo or a silicide.", "In all 26 whole reactions that were checked against tabulated enthalpies (of metal halides, carbonyls and RuO₄), all four methods put the way from the gaseous precursor to the film too far uphill, by a mean 1.6 to 1.9 eV a molecule (47% to 57% of the mean size). Their spread doesn't show this error, and how it's shared among the steps is unknown.", "That check is of clean faces. Among spectators only two values were checked, water's binding among O on Ru and CO's barrier to burning among O on Rh (with 0.44 of a layer, against the measured 0.5), and the mean absolute error was 0.18 eV (20% of the mean size) in rev-vdW-DF2, 0.33 (37%) in r²SCAN+rVV10, 0.18 (21%) in optB88-vdW and 0.27 (30%) in RPBE. These are too few for a pass.", "A lower arrangement may exist. A fragment that is no step's reactant has seldom had such a start.", "Of 161 random states and tops on covered faces, a search twice as long from another seed found one lower by over 0.1 eV for 29 (18%), by 1.12 eV at most, and only a higher one for 25. It found one for 1 of the 2 that had none.", "In 14 random cases with no spin in the narrower cells, VASP's r²SCAN+rVV10 gave the saddles' heights over their two ends within 0.008 eV of this program's on average (1.0% of their mean size), and 0.04 eV at worst."], "outcome": "The top is a saddle that was converged on DFT's forces, with a negative curvature along its mode. DFT relaxations from its two sides gave the structures before and after it. Those could stop at 0.05 eV/Å, so either may be a shelf and no true minimum. It's the highest point of a path of several stages, not all of which DFT followed.", "top_above_the_reactants_eV": {"covered": {"rev-vdW-DF2": 1.2, "r²SCAN+rVV10": 1.41, "optB88-vdW": 1.0, "RPBE": 0.99, "range": "0.42 eV, 37% of their mean size (0.41 eV without RPBE)"}}, "rates": {"about": "By transition-state theory, at kT/h over the highest in free energy of the top and the two sides, with no tunnelling, diffusion or count of equivalent paths. Where two fragments meet, a constant is per site, and is to be multiplied by both coverages. The adsorbate's atoms vibrate harmonically on a rigid slab, with imaginary modes and those under 50 cm⁻¹ raised to that, which understates the entropy of what is loosely bound. They leave out the layer's own vibrations and the entropy of its arrangements. The products apart have no energy here, so no rise to them is counted.", "°C": [200, 300, 400], "forward": {"rev-vdW-DF2_zero_point_change_to_the_top_eV": 0.1, "rev-vdW-DF2_prefactor_over_the_top_at_300_°C_per_s": "9.9e+12", "log10_rate_constant_per_s": {"rev-vdW-DF2": [-0.9, 1.6, 3.3], "r²SCAN+rVV10": [-3.1, -0.2, 1.7], "optB88-vdW": [1.3, 3.4, 4.8], "RPBE": [1.4, 3.5, 4.9], "range": [4.5, 3.7, 3.2], "range_without_RPBE": [4.4, 3.6, 3.1]}}}, "in_rev-vdW-DF2": {"apart": {"Rh(EtCp)(chd)*": "Rh to 5 Rh; C to 1 Rh (×6); C to 2 Rh; H to 1 Rh", "H*": "H to 2 Rh"}, "along_the_path": {"before": {"eV_against_the_top_on_the_structures_mesh": -0.44, "parting_Rh1–C14_Å": 2.8, "forming_C10–H32_Å": 1.11, "bonded": "Rh to 5 Rh; C to 1 Rh (×6)"}, "top": {"eV_against_the_top_on_the_structures_mesh": 0.0, "parting_Rh1–C14_Å": 3.08, "forming_C10–H32_Å": 1.11, "bonded": "Rh to 5 Rh; C to 1 Rh (×6)"}, "after": {"eV_against_the_top_on_the_structures_mesh": -0.01, "parting_Rh1–C14_Å": 3.2, "forming_C10–H32_Å": 1.11, "bonded": "Rh to 4 Rh; C to 1 Rh (×6)"}}, "at_the_top": {"bonds_to_the_slab_Å": {"Rh1–Rh(s)": [2.54, 2.59, 2.66, 2.88, 3.08], "C9–Rh(s)": [2.21], "C12–Rh(s)": [2.15], "C14–Rh(s)": [2.24], "C16–Rh(s)": [2.16], "C20–Rh(s)": [2.17], "C22–Rh(s)": [2.16]}, "own_bonds_Å": {"C2–C6": 1.53, "C6–C9": 1.53, "C9–C10": 1.54, "C10–C12": 1.51, "C12–C14": 1.43, "C9–C16": 1.49, "C14–C16": 1.47, "Rh1–C18": 2.14, "C18–C20": 1.47, "C20–C22": 1.48, "C22–C24": 1.52, "C24–C27": 1.53, "Rh1–C30": 2.18, "C18–C30": 1.42, "C27–C30": 1.51}, "bader_charge_e": -0.1, "bader_charges_e": {"Rh1": 0.15, "C2": 0.02, "C6": 0.04, "C9": -0.07, "C10": 0.03, "C12": -0.09, "C14": -0.11, "C16": -0.1, "C18": -0.08, "C20": -0.09, "C22": -0.09, "C24": 0.05, "C27": 0.04, "C30": -0.1}, "work_function_eV": {"the_layer_alone": 5.7, "with_it": 4.53}, "wavenumbers_cm-1": "51i 60 74 79 86 91 104 114 134 158 175 205 225 240 254 258 315 329 354 384 395 418 453 493 517 551 568 582 699 714 724 732 763 768 781 820 825 867 876 883 893 900 914 938 945 963 964 1006 1013 1039 1048 1057 1088 1091 1102 1126 1127 1149 1189 1215 1245 1258 1273 1287 1291 1309 1314 1325 1347 1351 1355 1396 1399 1414 1416 1431 1437 1442 2820 2836 2860 2885 2891 2917 2922 2932 2940 2959 2983 2994 3003 3007 3008 3023 3053 3077", "to_the_nearest_spectators_Å": ["H28–H(l) 1.96", "H4–H(l) 2.15", "H7–H(l) 2.16"], "structure_Å": "Rh1 0.00 0.00 0.84; C2 -5.33 -2.64 2.74; H3 -6.17 -3.29 3.02; H4 -4.72 -3.20 2.01; H5 -4.71 -2.47 3.64; C6 -5.85 -1.33 2.16; H7 -6.58 -1.56 1.37; H8 -6.44 -0.80 2.93; C9 -4.80 -0.34 1.64; C10 -5.05 1.12 2.07; H11 -5.42 1.12 3.12; C12 -3.68 1.76 2.03; H13 -3.51 2.74 2.48; C14 -2.72 0.71 2.11; H15 -1.73 0.83 2.56; C16 -3.35 -0.59 1.87; H17 -3.03 -1.47 2.44; C18 1.12 -1.14 2.27; H19 0.43 -1.97 2.48; C20 2.43 -1.52 1.74; H21 2.64 -2.60 1.81; C22 3.58 -0.62 2.00; H23 4.51 -1.20 2.20; C24 3.36 0.40 3.12; H25 4.18 1.13 3.15; H26 3.40 -0.17 4.07; C27 2.01 1.12 3.06; H28 2.04 1.89 2.27; H29 1.84 1.66 4.00; C30 0.87 0.14 2.84; H31 0.03 0.22 3.53; H32 -5.84 1.65 1.49; Rh(s) -0.70 1.95 -1.44; Rh(s) -0.17 -0.64 -1.61; Rh(s) 1.72 1.09 -0.75; Rh(s) 2.13 -1.48 -0.41; Rh(s) -2.31 -1.05 0.04; Rh(s) -4.73 -0.21 -0.57; Rh(s) -2.87 1.60 0.05; Rh(s) 4.10 0.21 0.08; H(l) 1.82 2.50 0.42; H(l) -3.52 -4.09 0.46; H(l) -7.68 -0.68 -0.27"}}, "notes": ["Rh(EtCp)(chd)* is bound differently on the clean face (Rh to 5 Rh; C to 1 Rh (×4); C to 2 Rh), so the two faces' values are of unlike states.", "Some of the clean face's values are from a cell of another width.", "The clean face's top is no saddle.", "The two faces' tops are bound in unlike ways, so their difference includes a change of path."], "doubts": ["Some of these results are doubtful; see the notes after them."], "notes_on_the_results": {"doubts": ["Rh(EtCp)(chd)* has a ring that lies on the surface, and holds its Rh by only one carbon, so it's well on the way to splitting.", "Rh(EtCp)(chd)* on the clean face has a ring that lies on the slab, and holds its Rh by only one carbon, so it's well on the way to splitting.", "The new bond has already formed in the minimum before this top. DFT didn't follow the way there, so the barrier may be too low."]}, "run_times": ["a search for a fragment's layers with the learned potential PET-MAD (162 atoms): 3,652 s on 16 vCPUs (AMD EPYC).", "anneals by molecular dynamics, and relaxations with a learned potential, and not DFT (140 atoms): 106 s on one shared H100.", "relaxations with a learned potential, and not DFT (140 atoms): 1 s on one shared H100.", "rev-vdW-DF2 relaxation of a slab in our DFT code, 4 runs (140 atoms): 114 to 231 s each on 16 vCPUs (AMD EPYC).", "rev-vdW-DF2 single point on a slab in our DFT code, with a search for lower electronic states, 4 runs (140 to 172 atoms): 67 to 1,032 s each on 16 vCPUs (AMD EPYC, Intel Xeon).", "a search for a fragment's poses with the learned potential PET-MAD (151 atoms): 2,870 s on 16 vCPUs (Intel Xeon).", "a search for a step's saddles with the learned potential PET-MAD, 3 runs (152 to 172 atoms): 3,985 to 7,268 s each on 16 vCPUs (AMD EPYC).", "a search for a fragment's poses among spectators with the learned potential PET-MAD (171 atoms): 1,984 s on 16 vCPUs (AMD EPYC).", "rev-vdW-DF2 search for a saddle and its ends in our DFT code, with the learned potential PET-MAD choosing the steps, 4 runs (172 atoms): 1,016 to 4,007 s each on 16 vCPUs (AMD EPYC, Intel Xeon).", "r²SCAN+rVV10 single point on a slab in our DFT code, with a search for lower electronic states, 2 runs (140 to 172 atoms): 243 to 281 s each on 16 vCPUs (AMD EPYC).", "optB88-vdW single point on a slab in our DFT code, with a search for lower electronic states, 2 runs (140 to 172 atoms): 122 to 225 s each on 16 vCPUs (Intel Xeon).", "RPBE single point on a slab in our DFT code, with a search for lower electronic states, 2 runs (140 to 172 atoms): 112 to 123 s each on 16 vCPUs (AMD EPYC, Intel Xeon).", "rev-vdW-DF2 force constants of an adsorbate by finite differences in our DFT code, 6 runs (172 atoms): 1,458 to 2,800 s each on 16 vCPUs (AMD EPYC, Intel Xeon)."]}